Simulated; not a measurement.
{"formula": "NaFeZr2F11", "space_group": "C2/m", "property": "electric field gradients and quadrupole couplings", "method": {"name": "r²SCAN+U (U = 2.5 eV on Fe)", "program": "dft", "known_error": "In our tests on 74 crystals, none a known magnet or with a U, 83 quadrupole couplings lay typically 10% from the measured ones, but small ones can be far off, and in four salts with nearly degenerate d orbitals Fe's Mössbauer splittings were mostly 1.6 to 3 times too large."}, "notes": ["The gradients are for atoms at rest. Vzz is the tensor's principal value of largest size. A coupling is the size of eQVzz/h, for the isotope's tabulated quadrupole moment Q (Stone, IAEA, INDC(NDS)-0833, 2021). A site's number counts its element's sites in the structure's order.", "The gradients are those of the magnetic state, whose order, uneven filling of the orbitals or slight distortion can give a site a gradient or an asymmetry that the structure's symmetry forbids. Where it makes a site's atoms differ, the largest is given. An NQR line leaves out the hyperfine field of that order, which would split it.", "The remaining notes are on the crystal's structure and ground state.", "In our tests on five chlorides and bromides, the gap in r²SCAN with a U was up to 1.5 eV too narrow. We have tested no fluoride, whose gap may be several eV too narrow.", "r²SCAN+U can choose the wrong magnetic order, or give one to a crystal that really has none."], "caution": "The crystal's structure or ground state is in some doubt; see the notes after the results.", "values": {"sites": {"Na": {"Vzz_1e21_V_per_m2": 1.73, "asymmetry": 0.21, "Vzz_axis": "at 89° to its shortest bond (to F)", "isotope": "23Na", "quadrupole_coupling_size_MHz": 4.35, "highest_NQR_line_MHz": 2.19}, "Fe": {"Vzz_1e21_V_per_m2": 19.3, "asymmetry": 0.11}, "Zr": {"Vzz_1e21_V_per_m2": 6.62, "asymmetry": 0.33, "isotope": "91Zr", "quadrupole_coupling_size_MHz": 28.2, "highest_NQR_line_MHz": 8.27}, "F1": {"Vzz_1e21_V_per_m2": 9.07, "asymmetry": 0.65}, "F2": {"Vzz_1e21_V_per_m2": 4.91, "asymmetry": 0.23}, "F3": {"Vzz_1e21_V_per_m2": 6.98, "asymmetry": 0.14}, "F4": {"Vzz_1e21_V_per_m2": 2.65, "asymmetry": 0.16}, "F5": {"Vzz_1e21_V_per_m2": 7.09, "asymmetry": 0.2}}}, "structure": {"cell": {"a": 9.152, "b": 6.764, "c": 7.823, "beta": 116.49}, "sites": [["Na", "2a", 0, 0, 0], ["Fe", "2c", 0, 0, 0.5], ["Zr", "4i", 0.4948, 0, 0.7654], ["F", "2d", 0, 0.5, 0.5], ["F", "4g", 0, 0.3294, 0], ["F", "4i", 0.2457, 0, 0.6514], ["F", "4i", 0.267, 0, 0.1068], ["F", "8j", 0.0188, 0.2078, 0.3094]], "relaxed_in": "r²SCAN+U (U = 2.5 eV on Fe)", "starting_structure": "a measured one from the Crystallography Open Database"}, "ground_state": {"method": "r²SCAN+U", "program": "dft", "energy_above_hull_meV_per_atom": 3, "magnetic_order": "antiferromagnetic", "kind_of_order_is_decided_in_this_method": false}, "notes_on_the_results": {"notes": ["The remaining notes are on the crystal's structure and ground state.", "The magnetic order is undecided, since the lowest states are too close to rank with confidence.", "The gap depends on the order: in r²SCAN+U and on the same k-points, another state, with a net moment of 4.0 μB per formula unit, has a gap that is 0.05 eV narrower.", "The electrons with a U may settle in several states, and this is the lowest that a search found in this cell."]}, "run_times": {"this_property": ["r²SCAN+U single point with electric field gradients (30 atoms, 96 k-points, spin-polarised): 78 s on 16 vCPUs (AMD EPYC)."]}}